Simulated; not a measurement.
{"formula": "BaIn2P2", "space_group": "P6_3/mmc", "property": "refractive index and optical absorption", "method": {"name": "r²SCAN+rVV10 by independent particles, moved to HSE06's gap, without excitons, local fields, phonons or spin–orbit coupling", "program": "dft", "known_error": "In our tests on 54 crystals with direct gaps over 1.2 eV, it missed the refractive index measured below the gap by 3% on average, while Abbe numbers were about a quarter too high, and absorption near the edge was often only half the measured."}, "caution": "Some of these results are doubtful; see the notes after them.", "values": {"refractive_index_at_long_wavelengths": 3.27, "electronic_permittivity": 10.7, "refractive_index_at_589_nm": 4.04, "refractive_index_at_589_nm_by_polarisation": {"across c": 3.84, "along c": 4.43}, "birefringence_at_long_wavelengths": 0.233, "birefringence_at_589_nm": 0.587, "abbe_number": null, "onset_of_direct_absorption_at_1_per_μm_eV": 1.07, "onset_above_band_gap_eV": 0.28, "onset_of_direct_absorption_at_10_per_μm_eV": 2.2, "direct_absorption_at_589_nm_per_μm": 5.4, "efficiency_of_an_ideal_solar_cell_0.5_μm_thick_by_direct_absorption_percent": 20.7}, "structure": {"cell": {"a": 4.177, "c": 18.349}, "sites": [["Ba", "2a", 0, 0, 0], ["In", "4f", "1/3", "2/3", 0.1743], ["P", "4f", "1/3", "2/3", 0.6148]], "relaxed_in": "r²SCAN+rVV10", "starting_structure": "a guess, made by putting other elements into another crystal's structure, and relaxing or resizing it with learned potentials"}, "ground_state": {"method": "r²SCAN+rVV10", "program": "dft", "energy_above_hull_meV_per_atom": 6, "magnetic_order": "none"}, "notes_on_the_results": {"notes": ["Every transition is moved up by 0.23 eV, which makes the least direct gap 0.79 eV, as in HSE06. That is also its band gap.", "The transition across r²SCAN+rVV10's least direct gap, at Γ, is allowed: its Kane energy 2|p|²/m is 2.94 eV, as a mean over polarisations (0.00 across c and 8.8 along c).", "Some polarisation reaches 1 per μm at 0.82 eV, and at 1.82 eV all of them do, a spread of 1.00 eV. By axis, it is first reached at 1.82 eV across c and 0.82 eV along c.", "Up to 8 eV, the mean ε₂, smoothed, has a peak of 20 at 3.4 eV.", "Light of 589 nm lies above the direct gap, so the index there is the real part of a complex one, which we haven't tested and which can change fast with the wavelength. The mean index rises by 0.3252 from 656 to 486 nm, for an Abbe number of 9.4, which doesn't count, since the crystal absorbs at or near those wavelengths.", "Sunlight (AM1.5G) offers 55.0 mA/cm² above the band gap of 0.79 eV, of which a film 500 nm thick on a mirror, with no reflection at its front, absorbs 44.5. With only the radiative loss of a perfect absorber with that gap, a film's efficiency would be 20.7%.", "The onsets share the error of HSE06's gap. In our tests on 27 semiconductors to which it gave under 1 eV, HSE06 missed the measured gap by 0.2 eV on average.", "The remaining notes are on the crystal's structure and ground state.", "The crystal lies 6 meV per atom above another structure of this formula, a measured one (COD 2017325) in space group P2_1/m.", "At its size, the gap in r²SCAN+rVV10 is typically 20 to 40% too narrow, by our tests, and can be under half the real one."]}, "run_times": {"this_property": ["HSE06 single point with band energies (10 atoms, 98 k-points, bands at 3 k-points): 35 s on 16 vCPUs (AMD EPYC).", "r²SCAN+rVV10 single point with independent-particle optics, 2 runs (10 atoms, 162 k-points): 28 s (1 k-point for the optics, 26 empty bands) and 5.7 min (60 empty bands) on 4 vCPUs (AMD EPYC).", "Together these used 34 vCPU-minutes."]}}